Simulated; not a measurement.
{"formula": "Ba2CaF8", "space_group": "Cm", "property": "magnetic ground state among collinear orders", "method": {"name": "r²SCAN", "program": "dft", "known_error": "On insulators without a U in our tests, it told rightly whether a magnet has a net moment or is an antiferromagnet in 124 of 135, missed measured ordered moments by 0.4 μB on average, and gave an order to 9 of 22 that really have none. Its competing phases and elements may have used any of our builds. Put on one zero, their energies agreed within 0.13 meV per atom in nine of ten, but about one magnetic run in fifty ended in another state."}, "notes": ["The moments are spins alone, and a site's is that within a sphere whose radius is about 0.4 of its atom's shortest bond.", "A label such as F2 counts that element's sites, in the structure's order.", "Where the moments lie on non-metals, the gap in r²SCAN can be far narrower than a hybrid functional's."], "caution": "Some of these results are doubtful; see the notes after them.", "values": {"magnetic_order": "ferromagnetic", "kind_of_order_is_decided_in_this_method": false, "net_moment_μB_per_formula_unit": 2.0, "magnetisation_T": 0.14, "site_moments_μB": {"F2": 0.04, "F3": 0.53, "F4": 0.4, "F5": 0.04}, "list_of_orders": [{"order": "parallel spins", "energy_meV_per_magnetic_atom": 0}, {"order": "spins opposed in none of the F3–F4 pairs at 2.97 Å, none at 3.03 Å and all of the F4–F4 pairs at 3.70 Å", "energy_meV_per_magnetic_atom": 0.1}, {"order": "spins opposed in all of the F3–F4 pairs at 2.97 Å, none at 3.03 Å and none of the F4–F4 pairs at 3.70 Å", "energy_meV_per_magnetic_atom": 0.2}]}, "structure": {"cell": {"a": 6.975, "b": 13.117, "c": 4.32, "beta": 121.5}, "sites": [["Ba", "4b", 0, 0.1659, 0], ["Ca", "2a", 0.449, 0, 0.8717], ["F", "2a", 0.2687, 0, 0.2197], ["F", "2a", 0.7816, 0, 0.9112], ["F", "4b", 0.012, 0.3215, 0.4846], ["F", "4b", 0.1953, 0.3589, 0.2685], ["F", "4b", 0.2399, 0.1449, 0.7045]], "relaxed_in": "r²SCAN", "starting_structure": "a calculated one from the Alexandria database"}, "ground_state": {"method": "r²SCAN", "program": "dft", "energy_above_hull_meV_per_atom": 51}, "notes_on_the_results": {"notes": ["By their coarse meshes of k-points, the list's energies can be several meV off.", "The lowest orders that were compared lie within 1 meV per magnetic atom of each other, so in this method the crystal would order only below about 10 K, if at all, unless other pairs of spins couple more strongly.", "The magnetic order is undecided, since the lowest states are too close to rank with confidence. One of them has opposed spins and no net moment, and the values are for another.", "This is the lowest state found from 18 collinear starts. The list's distances and energies, per magnetic atom, are from rougher runs with fewer k-points, on the structure relaxed from parallel spins. With the full k-points, and relaxed only where that promised a gain, the best other state lies 0.2 meV per magnetic atom higher. In the rougher runs, an opposed order at +0.2 meV per magnetic atom has a gap in r²SCAN that is 0.10 eV wider than parallel spins'. The list leaves out further states, from +0.2 up. The atoms that count as magnetic here are half of the F."]}}